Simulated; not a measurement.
{"formula": "RbCl", "space_group": "Fm-3m", "property": "relaxed structure and ground state", "method": {"name": "PBE+D3", "program": "dft", "in_general": "The crystal is relaxed with density functional theory in a plane-wave PAW code, using PBE+D3, with spin. That is PBE, a GGA functional, with the D3(BJ) correction for dispersion forces. DFT starts from a learned potential's guess (PET-MAD or PET-OMat) where that lies near the starting structure, and from the starting structure too where the guess goes far. A few collinear magnetic orders are tried wherever a moment survives, and the relaxation keeps the starting symmetry unless such an order lowers it. All this is at 0 K, for perfectly ordered crystals, without zero-point energy, spin–orbit coupling or a Hubbard U."}, "structure": {"cell": {"a": 6.588}, "sites": [["Rb", "4a", 0, 0, 0], ["Cl", "4b", 0.5, 0.5, 0.5]], "relaxed_in": "PBE+D3", "starting_structure": "a measured one from the Crystallography Open Database", "before_relaxation": {"space_group": "Fm-3m", "cell": {"a": 6.579}, "sites": [["Rb", "4a", 0, 0, 0], ["Cl", "4b", 0.5, 0.5, 0.5]]}}, "values": {"volume_Å3_per_atom": 35.74, "density_g_per_cm3": 2.81, "formation_energy_eV_per_atom": -2.103, "band_gap_eV": 4.99, "least_direct_gap_eV": 4.99, "magnetic_order": "none"}, "measured": ["Measured at an unlisted temperature: a = 6.579 Å (source paper unknown; COD 9009736). That cell is probably in the old kX units, and so may be 0.2% too short. The relaxed volume is 0.4% larger."], "notes_on_the_results": {"notes": ["Relaxed RbCl: space group Fm-3m, 2 atoms in the primitive cell, 35.74 Å³ per atom, 2.81 g/cm³", "Neighbours: Rb has 6 Cl at 3.29 Å [RbCl₆ octahedron]. Cl has 6 Rb at 3.29 Å.", "Formation energy: −2.103 eV per atom, from bcc Rb (space group Im-3m) and Cl₂ molecules.", "Magnetism: no moments survive from a start with parallel spins.", "Band gap (PBE+D3): 4.99 eV, direct, at Γ."]}, "run_times": {"this_calculation": ["PBE+D3 single point (2 atoms, 5×5×5 k-mesh, spin-polarised): 1 s on 4 vCPUs (Intel Xeon).", "PBE+D3 relaxation, 2 runs (2 atoms): 1 s (8×8×8 k-mesh, 2 steps) and 2 s (5×5×5 k-mesh, 4 steps) on 4 vCPUs (AMD EPYC).", "PBE+D3 single point with band energies, 2 runs (2 atoms, 5×5×5 k-mesh): 1 s (bands at 47 k-points) and 1 s (bands at 2 k-points) on 4 vCPUs (Intel Xeon).", "s-dftd3, D3 dispersion energies at several volumes (2 atoms): 1 s on 4 vCPUs (AMD EPYC).", "Together these used 28 vCPU-seconds."]}}